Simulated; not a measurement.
{"formula": "YAgSn", "space_group": "P-62m", "property": "relaxed structure and formation energy", "method": {"name": "r²SCAN", "program": "dft", "known_error": "On alloys and other crystals with few anions or none in our tests, it missed measured formation enthalpies by 0.05 eV per atom and volumes by 1.5% on average. Its competing phases and elements may have used any of our builds. Put on one zero, their energies agreed within 0.13 meV per atom in nine of ten, but about one magnetic run in fifty ended in another state."}, "notes": ["A learned potential took the relaxation's first steps, and DFT finished it. No distortion of lower symmetry was looked for, except any that an order of spins or orbitals brings, so the crystal may be unstable against one.", "The values with spin–orbit coupling rest on a further run, with no atom moved. All the others leave it out.", "The hull is built from a list of measured and predicted phases of these elements, in the same method. Most of those were relaxed by a learned potential and then loosely by DFT, which in a few left the potential's cell as it was.", "In our tests the cohesive energies of 22 transition metals missed by 0.4 eV per atom on average, and a compound carries its elements' errors in proportion.", "The states at the Fermi level are averaged over about 0.1 eV.", "A label such as Sn1 counts that element's sites, in the structure's order.", "The formation energy is relative to hcp Y (ferromagnetic in r²SCAN, unlike the real metal; the moments lower that metal by about 40 meV per Y atom), fcc Ag and grey Sn.", "r²SCAN puts grey tin, the reference for Sn, about 0.1 eV per atom too far below white tin, the metal (against the real difference in Mehl et al., arXiv:2010.07168). So a metal's formation energy can be about 0.1 eV too high for each Sn atom, as our fit to measured intermetallics also finds, with a wide scatter. That changes its energy above the hull only where elemental Sn is a competing phase."], "structure": {"cell": {"a": 7.402, "c": 4.474}, "sites": [["Y", "3f", 0.4266, 0, 0], ["Ag", "3g", 0.7536, 0, 0.5], ["Sn", "1a", 0, 0, 0], ["Sn", "2d", "1/3", "2/3", 0.5]], "relaxed_in": "r²SCAN", "before_relaxation": {"source": "a calculated one from the Alexandria database", "space_group": "P-62m", "cell": {"a": 7.427, "c": 4.501}, "sites": [["Y", "3f", 0.4276, 0, 0], ["Ag", "3g", 0.7537, 0, 0.5], ["Sn", "1a", 0, 0, 0], ["Sn", "2d", "1/3", "2/3", 0.5]]}}, "values": {"formation_energy_eV_per_atom": -0.648, "energy_above_hull_meV_per_atom": 19, "cohesive_energy_eV_per_atom": 4.06, "band_gap_eV": 0.0, "states_at_fermi_level_per_eV_per_atom": 0.14, "unenhanced_sommerfeld_coefficient_mJ_per_K2_per_mol_of_atoms": 0.33, "density_g_per_cm3": 7.4, "volume_Å3_per_atom": 23.59, "magnetic_order": "none", "formation_energy_with_spin_orbit_eV_per_atom": -0.65, "band_gap_with_spin_orbit_eV": 0.0, "states_at_fermi_level_with_spin_orbit_per_eV_per_atom": 0.14, "dimensions_of_bonding": 3, "is_polar": false, "nearest_neighbours_Å": {"Ag–Sn": 2.84, "Y–Sn": 3.14}, "neighbours": {"Y": "5 Sn (4 at 3.14 and 1 at 3.16 Å), 6 Ag (2 at 3.30 and 4 at 3.54 Å) and 4 Y at 3.82 Å", "Ag": "4 Sn (2 at 2.84 and 2 at 2.89 Å), 2 Ag at 3.16 Å and 6 Y (2 at 3.30 and 4 at 3.54 Å)", "Sn1": "6 Ag at 2.89 Å and 3 Y at 3.16 Å", "Sn2": "3 Ag at 2.84 Å and 6 Y at 3.14 Å"}, "lowest_mixture_of_other_formulas": [{"formula": "Y3Ag4Sn4", "space_group": "Immm", "share_of_atoms": 0.621, "formation_energy_eV_per_atom": -0.544, "structure_is_by_analogy": true}, {"formula": "Y5Sn4", "space_group": "Pnma", "share_of_atoms": 0.242, "formation_energy_eV_per_atom": -0.891, "structure_is_from": "the Materials Project"}, {"formula": "Y14Ag51", "space_group": "P-6", "share_of_atoms": 0.137, "formation_energy_eV_per_atom": -0.239, "structure_is_from": "the Materials Project"}], "energy_above_that_mixture_meV_per_atom": -62}, "notes_on_the_results": {"notes": ["The crystal lies 19 meV per atom above another structure of this formula, one from the Materials Project in space group P6_3mc. That structure has a formation energy of −0.666 eV per atom and 23.8 Å³ per atom, and is listed with 6 atoms in its primitive cell. On its own mesh of k-points, that structure's gap is zero in r²SCAN. The Materials Project or the COD lists a sample in that space group.", "The relaxed crystal is itself among the listed phases, one built by analogy with a form of YAgPb.", "No lower state came from starting with parallel spins.", "It has no gap, as the valence and conduction bands overlap, by at least 0.45 eV.", "With spin–orbit coupling it has no gap, as the valence and conduction bands overlap by at least 0.52 eV. Without it there is none, as they overlap by at least 0.45 eV. The two overlaps come from different k-points, so a change in them needn't all be the coupling's."]}, "run_times": {"relaxation_and_ground_state": ["The learned potential PET-MAD, first guess at the structure, which DFT may not use (9 atoms): 17 s on 4 vCPUs (AMD EPYC).", "r²SCAN single point, 5 runs (9 atoms): from 7 s (200 k-points, light settings) to 27 s (200 k-points, spin-polarised, light settings) on 4 vCPUs, summing to 97 s.", "r²SCAN relaxation (9 atoms, 225 k-points, 5 steps): 27 s on 4 vCPUs (Intel Xeon).", "r²SCAN single point with band energies, 2 runs (9 atoms, 243 k-points): 18 s (bands at 116 k-points) and 43 s (bands at 308 k-points) on 16 vCPUs (Intel Xeon).", "r²SCAN single point with band energies, 2 runs (9 atoms, 243 k-points): 13 s (bands at 14 k-points) and 21 s (bands at 17 k-points) on 4 vCPUs (Intel Xeon).", "r²SCAN single point with density of states (9 atoms, 112 k-points, 896-point k-mesh for the density of states): 15 s on 4 vCPUs (Intel Xeon).", "r²SCAN+SOC single point with density of states (9 atoms, 112 k-points, 896-point k-mesh for the density of states): 36 s on 16 vCPUs (Intel Xeon).", "r²SCAN+SOC single point with band energies (9 atoms, 112 k-points, bands at 11 k-points): 22 s on 16 vCPUs (Intel Xeon).", "Together these used 44 vCPU-minutes."]}}